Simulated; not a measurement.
{"material": "Au(001) on RhSi(001) (FeSi structure)", "family": "metal films on silicides and a germanide", "design": {"metal": "Au(001)", "substrate": "RhSi(001)"}, "interface": "Au(001) on RhSi(001) (FeSi structure)", "metal_structure": "fcc", "model": "A clean film on a clean face, at 0 K. It is strained to a common cell with at least six of its atoms to a layer, and never to a smaller one or a multiple of that, even where the two lattices match, so it usually meets the face at many different sites. The work of adhesion is the work to part them, or twice the metal's surface energy if that is less. The contact angle follows from it by the Young–Dupré equation.", "method": "r²SCAN+rVV10 with PAW at 450 eV, in the DFT code. The learned potential PET-MAD searched for the face's reconstruction and the film's placing, and DFT relaxed the lowest that it found, with the ceramic's lower half held and the film's outer layers rigid. There is no dipole correction. Each material's crystal and surface energy, and an insulator's band edges, were calculated once beforehand, and aren't among this design's timed runs.", "check_against_measurements": {"summary": "No measurement of wetting was found for these crystals, so the values are unchecked. On insulating oxides and halides, the same method's changes were 0.73 J/m² off, against 0.84 for predicting none.", "properties": {}}, "work_of_adhesion_J_per_m2": 2.39, "work_to_part_J_per_m2": 2.39, "work_to_part_before_sides_relax_J_per_m2": 2.65, "work_to_part_by_PET_MAD_J_per_m2": 1.86, "given_back_as_sides_relax_J_per_m2": {"film": 0.21, "ceramic": 0.05}, "contact_angle_degrees": 45, "metal_surface_energy_J_per_m2": 1.39, "ceramic_surface_energy_mean_of_both_faces_J_per_m2": 1.84, "first_layer_above_highest_ceramic_atom_angstrom": 1.98, "first_layer_to_nearest_ceramic_atom": {"Au–Rh": {"least_angstrom": 2.62, "mean_angstrom": 2.81, "film_atoms": 13, "film_atoms_near_the_least": 10, "near_means_within_angstrom": 0.35}, "Au–Si": {"least_angstrom": 2.38, "mean_angstrom": 2.67, "film_atoms": 13, "film_atoms_near_the_least": 9, "near_means_within_angstrom": 0.35}}, "in_the_top_angstrom_of_a_cell_of_the_bare_face": "2 Rh and 2 Si", "area_angstrom2": 109.2, "film_principal_strains": [-0.0005, -0.0005], "angle_as_laid_between_film_shortest_in_plane_bond_and_face_shortest_repeat_degrees": 29.7, "k_mesh": [3, 3, 1], "crystals": ["RhSi is indexed in P213, with a = 4.672 Å, as DFT relaxed it. It started from the Materials Project's entry mp-1483, which PET-MAD relaxed first."], "structure_relaxed_by_PET_MAD": {"cell_angstrom": [[4.672, 9.345, 0.0], [-9.345, 4.672, 0.0], [0.0, 0.0, 27.183]], "elements": ["Rh", "Rh", "Rh", "Rh", "Rh", "Si", "Si", "Si", "Si", "Si", "Si", "Si", "Si", "Si", "Si", "Rh", "Rh", "Rh", "Rh", "Rh", "Rh", "Rh", "Rh", "Rh", "Rh", "Si", "Si", "Si", "Si", "Si", "Si", "Si", "Si", "Si", "Si", "Rh", "Rh", "Rh", "Rh", "Rh", "Rh", "Rh", "Rh", "Rh", "Rh", "Si", "Si", "Si", "Si", "Si", "Si", "Si", "Si", "Si", "Si", "Rh", "Rh", "Rh", "Rh", "Rh", "Rh", "Rh", "Rh", "Rh", "Rh", "Si", "Si", "Si", "Si", "Si", "Si", "Si", "Si", "Si", "Si", "Rh", "Rh", "Rh", "Rh", "Rh", "Au", "Au", "Au", "Au", "Au", "Au", "Au", "Au", "Au", "Au", "Au", "Au", "Au", "Au", "Au", "Au", "Au", "Au", "Au", "Au", "Au", "Au", "Au", "Au", "Au", "Au", "Au", "Au", "Au", "Au", "Au", "Au", "Au", "Au", "Au", "Au", "Au", "Au", "Au", "Au", "Au", "Au", "Au", "Au", "Au", "Au", "Au", "Au", "Au", "Au", "Au", "Au"], "positions_angstrom": [[-3.872, 5.392, 5.5], [-3.872, 10.064, 5.5], [-8.545, 5.392, 5.5], [0.8, 5.392, 5.5], [0.8, 10.064, 5.5], [-3.092, 7.663, 5.532], [-3.092, 12.335, 5.532], [-7.764, 7.663, 5.532], [1.581, 7.663, 5.532], [-3.092, 2.99, 5.532], [-1.546, 5.428, 6.176], [-1.546, 10.1, 6.176], [-6.218, 5.428, 6.176], [-6.218, 10.1, 6.176], [3.127, 10.1, 6.176], [-0.74, 7.736, 6.316], [-5.412, 3.064, 6.316], [-5.412, 7.736, 6.316], [-5.412, 12.408, 6.316], [-0.74, 3.064, 6.316], [-3.04, 8.623, 7.76], [-7.712, 3.95, 7.76], [1.633, 3.95, 7.76], [1.633, 8.623, 7.76], [-3.039, 3.95, 7.76], [-3.93, 6.275, 7.733], [-3.93, 10.948, 7.733], [0.742, 1.603, 7.733], [0.742, 6.275, 7.733], [0.742, 10.948, 7.733], [-0.737, 8.608, 8.598], [-5.41, 3.935, 8.598], [-5.41, 8.608, 8.598], [3.935, 8.608, 8.598], [-0.737, 3.935, 8.598], [-1.622, 6.295, 8.622], [-1.622, 10.967, 8.622], [-6.295, 6.295, 8.622], [3.05, 6.295, 8.622], [-1.622, 1.622, 8.622], [-3.956, 5.416, 10.056], [-3.955, 10.076, 10.052], [-8.644, 5.402, 10.058], [0.71, 5.404, 10.062], [0.711, 10.082, 10.061], [-3.07, 7.75, 10.101], [-3.079, 12.441, 10.087], [-7.75, 7.747, 10.08], [1.605, 7.763, 10.097], [-3.072, 3.097, 10.084], [-1.608, 5.434, 10.976], [-1.617, 10.093, 10.927], [-6.289, 5.418, 10.951], [-6.276, 10.065, 10.927], [3.068, 10.089, 10.969], [-0.702, 7.745, 10.964], [-5.385, 3.107, 10.935], [-5.385, 7.735, 10.942], [-5.402, 12.418, 10.949], [-0.714, 3.059, 10.933], [-3.083, 8.638, 12.415], [-7.817, 3.977, 12.403], [1.576, 3.934, 12.383], [1.594, 8.656, 12.417], [-3.085, 4.008, 12.384], [-3.902, 6.295, 12.563], [-3.922, 10.944, 12.431], [-8.644, 6.255, 12.594], [0.793, 6.266, 12.493], [0.75, 10.95, 12.467], [-0.756, 8.768, 13.182], [-5.441, 4.021, 13.266], [-5.444, 8.58, 13.241], [3.901, 8.636, 13.324], [-0.709, 3.986, 13.155], [-1.493, 6.302, 13.292], [-1.582, 11.042, 13.158], [-6.272, 6.279, 13.227], [3.115, 6.22, 13.197], [-1.594, 1.652, 13.255], [4.392, 17.417, 15.425], [0.728, 11.996, 14.915], [-1.649, 10.573, 15.758], [1.729, 16.282, 15.5], [-0.487, 14.592, 15.517], [-2.897, 13.167, 15.232], [-5.471, 12.042, 15.525], [0.522, 18.878, 15.104], [-1.972, 17.344, 15.407], [-4.321, 15.753, 15.273], [2.166, 9.573, 15.399], [-3.639, 19.618, 15.042], [3.078, 13.58, 15.375], [1.71, 7.621, 17.48], [2.844, 11.63, 17.378], [0.4, 10.169, 17.569], [3.911, 15.483, 17.468], [1.376, 14.105, 17.561], [-1.118, 12.69, 17.561], [-3.685, 11.266, 17.567], [2.419, 18.012, 17.642], [-0.135, 16.683, 17.543], [-2.596, 15.211, 17.463], [-5.074, 13.856, 17.568], [-1.531, 19.225, 17.442], [-3.999, 17.725, 17.455], [4.426, 17.536, 19.633], [0.832, 12.145, 19.633], [-1.684, 10.707, 19.633], [1.91, 16.099, 19.633], [-0.606, 14.661, 19.633], [-3.122, 13.223, 19.633], [-5.638, 11.785, 19.633], [0.472, 18.614, 19.633], [-2.044, 17.177, 19.633], [-4.56, 15.739, 19.633], [2.269, 9.629, 19.633], [-3.481, 19.693, 19.633], [3.348, 13.582, 19.633], [1.73, 7.652, 21.683], [2.808, 11.606, 21.683], [0.292, 10.168, 21.683], [3.887, 15.559, 21.683], [1.371, 14.122, 21.683], [-1.145, 12.684, 21.683], [-3.661, 11.246, 21.683], [2.449, 18.075, 21.683], [-0.067, 16.638, 21.683], [-2.583, 15.2, 21.683], [-5.099, 13.762, 21.683], [-1.505, 19.154, 21.683], [-4.02, 17.716, 21.683]]}, "structure_relaxed_by_DFT": {"cell_angstrom": [[4.672, 9.345, 0.0], [-9.345, 4.672, 0.0], [0.0, 0.0, 27.183]], "elements": ["Rh", "Rh", "Rh", "Rh", "Rh", "Si", "Si", "Si", "Si", "Si", "Si", "Si", "Si", "Si", "Si", "Rh", "Rh", "Rh", "Rh", "Rh", "Rh", "Rh", "Rh", "Rh", "Rh", "Si", "Si", "Si", "Si", "Si", "Si", "Si", "Si", "Si", "Si", "Rh", "Rh", "Rh", "Rh", "Rh", "Rh", "Rh", "Rh", "Rh", "Rh", "Si", "Si", "Si", "Si", "Si", "Si", "Si", "Si", "Si", "Si", "Rh", "Rh", "Rh", "Rh", "Rh", "Rh", "Rh", "Rh", "Rh", "Rh", "Si", "Si", "Si", "Si", "Si", "Si", "Si", "Si", "Si", "Si", "Rh", "Rh", "Rh", "Rh", "Rh", "Au", "Au", "Au", "Au", "Au", "Au", "Au", "Au", "Au", "Au", "Au", "Au", "Au", "Au", "Au", "Au", "Au", "Au", "Au", "Au", "Au", "Au", "Au", "Au", "Au", "Au", "Au", "Au", "Au", "Au", "Au", "Au", "Au", "Au", "Au", "Au", "Au", "Au", "Au", "Au", "Au", "Au", "Au", "Au", "Au", "Au", "Au", "Au", "Au", "Au", "Au", "Au"], "positions_angstrom": [[-3.872, 5.392, 5.5], [-3.872, 10.064, 5.5], [-8.545, 5.392, 5.5], [0.8, 5.392, 5.5], [0.8, 10.064, 5.5], [-3.092, 7.663, 5.532], [-3.092, 12.335, 5.532], [-7.764, 7.663, 5.532], [1.581, 7.663, 5.532], [-3.092, 2.99, 5.532], [-1.546, 5.428, 6.176], [-1.546, 10.1, 6.176], [-6.218, 5.428, 6.176], [-6.218, 10.1, 6.176], [3.127, 10.1, 6.176], [-0.74, 7.736, 6.316], [-5.412, 3.064, 6.316], [-5.412, 7.736, 6.316], [-5.412, 12.408, 6.316], [-0.74, 3.064, 6.316], [-3.04, 8.623, 7.76], [-7.712, 3.95, 7.76], [1.633, 3.95, 7.76], [1.633, 8.623, 7.76], [-3.039, 3.95, 7.76], [-3.93, 6.275, 7.733], [-3.93, 10.948, 7.733], [0.742, 1.603, 7.733], [0.742, 6.275, 7.733], [0.742, 10.948, 7.733], [-0.737, 8.608, 8.598], [-5.41, 3.935, 8.598], [-5.41, 8.608, 8.598], [3.935, 8.608, 8.598], [-0.737, 3.935, 8.598], [-1.622, 6.295, 8.622], [-1.622, 10.967, 8.622], [-6.295, 6.295, 8.622], [3.05, 6.295, 8.622], [-1.622, 1.622, 8.622], [-3.954, 5.419, 10.062], [-3.955, 10.071, 10.055], [-8.649, 5.396, 10.061], [0.715, 5.402, 10.058], [0.711, 10.081, 10.053], [-3.067, 7.746, 10.104], [-3.078, 12.432, 10.091], [-7.748, 7.738, 10.081], [1.609, 7.76, 10.1], [-3.071, 3.094, 10.091], [-1.596, 5.428, 10.96], [-1.611, 10.087, 10.911], [-6.279, 5.408, 10.938], [-6.271, 10.063, 10.922], [3.067, 10.086, 10.955], [-0.697, 7.74, 10.958], [-5.377, 3.096, 10.927], [-5.387, 7.726, 10.935], [-5.397, 12.407, 10.952], [-0.712, 3.058, 10.924], [-3.07, 8.624, 12.403], [-7.797, 3.983, 12.383], [1.59, 3.931, 12.367], [1.608, 8.664, 12.401], [-3.066, 4.013, 12.375], [-3.895, 6.29, 12.539], [-3.913, 10.943, 12.422], [-8.628, 6.256, 12.538], [0.803, 6.267, 12.458], [0.759, 10.954, 12.445], [-0.746, 8.787, 13.161], [-5.435, 4.014, 13.245], [-5.437, 8.591, 13.197], [3.908, 8.652, 13.302], [-0.688, 3.99, 13.138], [-1.475, 6.305, 13.273], [-1.586, 11.044, 13.131], [-6.263, 6.279, 13.215], [3.101, 6.225, 13.192], [-1.583, 1.664, 13.226], [4.38, 17.426, 15.389], [0.75, 11.994, 14.884], [-1.639, 10.578, 15.709], [1.679, 16.359, 15.381], [-0.463, 14.581, 15.466], [-2.872, 13.162, 15.175], [-5.448, 12.078, 15.482], [0.527, 18.93, 15.032], [-1.972, 17.386, 15.337], [-4.273, 15.753, 15.185], [2.138, 9.57, 15.311], [-3.626, 19.649, 15.043], [3.051, 13.634, 15.31], [1.718, 7.614, 17.397], [2.854, 11.636, 17.24], [0.417, 10.175, 17.483], [3.901, 15.482, 17.368], [1.384, 14.115, 17.481], [-1.113, 12.692, 17.472], [-3.677, 11.27, 17.488], [2.419, 18.0, 17.547], [-0.144, 16.692, 17.436], [-2.577, 15.223, 17.371], [-5.062, 13.893, 17.469], [-1.515, 19.242, 17.349], [-4.003, 17.727, 17.365], [4.433, 17.535, 19.499], [0.839, 12.144, 19.499], [-1.677, 10.706, 19.499], [1.917, 16.098, 19.499], [-0.599, 14.66, 19.499], [-3.114, 13.222, 19.499], [-5.63, 11.785, 19.499], [0.48, 18.614, 19.499], [-2.036, 17.176, 19.499], [-4.552, 15.738, 19.499], [2.277, 9.628, 19.499], [-3.474, 19.692, 19.499], [3.355, 13.582, 19.499], [1.738, 7.651, 21.549], [2.816, 11.605, 21.549], [0.3, 10.167, 21.549], [3.894, 15.558, 21.549], [1.378, 14.121, 21.549], [-1.138, 12.683, 21.549], [-3.654, 11.246, 21.549], [2.456, 18.074, 21.549], [-0.059, 16.637, 21.549], [-2.575, 15.199, 21.549], [-5.091, 13.761, 21.549], [-1.497, 19.153, 21.549], [-4.013, 17.715, 21.549]]}, "run_times": ["search of a film's placings with PET-MAD (132 atoms): 66 s on 16 vCPUs (AMD EPYC).", "r²SCAN+rVV10 relaxation of a slab, 5 runs (52 to 132 atoms): 81 to 787 s each on 16 vCPUs (Intel Xeon)."]}